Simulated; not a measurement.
{"formula": "BaSc2Se4", "space_group": "Cmcm", "property": "spin–orbit splittings at the band edges", "method": {"name": "r²SCAN with spin–orbit coupling", "program": "dft", "known_error": "In our tests on 11 semiconductors with no atom heavier than tellurium, r²SCAN's split-off energies were typically 5% under the measured ones (in Carrier and Wei, arXiv:cond-mat/0403409), while its gaps are usually too narrow, and its spin splittings have had only one test against measurement (Sakano et al., arXiv:1205.3005)."}, "notes": ["The bands, and so the gap, were made self-consistent with spin–orbit coupling, with no atom moved.", "The crystal has an inversion, which with time reversal keeps every level twofold, so no band's spins are split.", "Coordinates of k are in the reciprocal axes of the conventional cell."], "caution": "The crystal's structure or ground state is in some doubt; see the notes after the results.", "structure": {"cell": {"a": 4.034, "b": 13.059, "c": 13.616}, "sites": [["Ba", "4c", 0, 0.1087, 0.25], ["Sc", "8f", 0, 0.3646, 0.0654], ["Se", "4a", 0, 0, 0], ["Se", "4c", 0, 0.4219, 0.25], ["Se", "8f", 0, 0.2659, 0.6074]], "relaxed_in": "r²SCAN+rVV10", "starting_structure": "a calculated one from the Alexandria database"}, "values": {"r²SCAN_gap_without_the_coupling_eV": 0.89, "r²SCAN_gap_with_the_coupling_eV": 0.77, "valence_top_at": "Γ", "conduction_bottom_at": "zone-boundary point k = (0, 1, 0)", "valence_split_off_energy_eV": 0.36, "valence_spin_splitting_meV": 0, "valence_spin_splitting_coefficient_α_eV_Å": 0, "conduction_spin_splitting_meV": 0, "conduction_spin_splitting_coefficient_α_eV_Å": 0}, "ground_state": {"method": "r²SCAN+rVV10", "program": "dft", "energy_above_hull_meV_per_atom": 38, "magnetic_order": "none"}, "notes_on_the_results": {"notes": ["Without the coupling, the valence edge at Γ has three levels within 197 meV. With it, the second pair of levels there lies 96 meV lower than the first, and the third 448 meV lower. That fits one threefold level which the crystal field has split, with a split-off energy of 363 meV, though the levels' orbitals weren't examined.", "Without the coupling, the conduction edge isn't a threefold level that lies clear of the other bands, so it gets no split-off energy.", "The remaining notes are on the crystal's structure and ground state.", "The crystal lies 38 meV per atom above another structure of this formula, one built by analogy with a form of BaLu₂Se₄, in space group Pnma.", "At its size, the gap in r²SCAN+rVV10 is typically 20 to 40% too narrow, by our tests, and can be under half the real one."]}, "run_times": {"this_property": ["r²SCAN single point, 2 runs (14 atoms): 10 s (24 k-points) and 22 s (108 k-points) on 4 vCPUs (AMD EPYC).", "r²SCAN single point with band energies (14 atoms, 80 k-points, bands at 85 k-points): 10 s on 16 vCPUs (AMD EPYC).", "r²SCAN single point with band energies (14 atoms, 80 k-points, bands at 22 k-points): 27 s on 4 vCPUs (AMD EPYC).", "r²SCAN+SOC single point with band energies (14 atoms, 48 k-points, with a search for the band edges over many further k-points): 25 s on 16 vCPUs (AMD EPYC).", "Together these used 13 vCPU-minutes."]}}